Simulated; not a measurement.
{"formula": "Co2MnGa", "space_group": "Fm-3m", "property": "core-level shift in X-ray photoemission", "of": {"line": "Ga 2p", "reference": "gallium, in space group 64"}, "method": {"name": "r²SCAN without spin–orbit coupling, with a core electron lifted to the Fermi level on one atom in a supercell of 32 atoms, and the valence electrons relaxed (ΔSCF). Our own script subtracts the reference crystal's result", "program": "VASP 6.6.1", "known_error": "Our only tests on magnets were ten lines of Fe, Co, Ni, NiO, Co₃Sn₂S₂, CuBi₂O₄ and VN (to which r²SCAN gives moments), of which divalent Cu's lay 1.5 eV below the measured one, and the others from 0.7 below to 0.4 above, while in ionic oxides without moments most lines were about 1 eV too high."}, "notes": ["A positive shift is a higher binding energy than the reference's. The initial-state part is from the level's depth in the ground state, and the screening part is positive where the hole is screened less well than in the reference. Satellites, vibrations and surfaces are left out.", "The level's depth is from the crystal's own cell, and the screening part from two runs of the supercell with the same settings, with the hole and without. There the hole's atom is a species of its own, and the others may have softer PAW files.", "The reference was calculated at its measured structure.", "The remaining notes are on the crystal's structure and ground state.", "r²SCAN puts the magnetic metals Cr, Fe and Co too low in energy beside many of their compounds, so one that has been made can seem unstable, most of all where that element is among its competing phases.", "r²SCAN can give a metal moments that are too large, or that the real one lacks, and can choose the wrong order."], "values": {"binding_energy_from_the_fermi_level_eV": 1115.54, "binding_energy_shift_eV": -0.86, "initial_state_part_eV": -0.97, "screening_part_eV": 0.11, "counted_from": "the Fermi level", "reference_counted_from": "the Fermi level"}, "structure": {"cell": {"a": 5.677}, "sites": [["Co", "8c", 0.25, 0.25, 0.25], ["Mn", "4a", 0, 0, 0], ["Ga", "4b", 0.5, 0.5, 0.5]], "relaxed_in": "r²SCAN", "starting_structure": "a calculated one from the Materials Project"}, "ground_state": {"method": "r²SCAN", "program": "our DFT code", "energy_above_hull_meV_per_atom": 1, "magnetic_order": "ferromagnetic"}, "notes_on_the_results": {"notes": ["The spins were started in the crystal's ferromagnetic order. The reference, gallium, is calculated with no moments allowed, so any shift includes what the moments themselves do."]}, "run_times": {"this_property": ["VASP, r²SCAN ground state with its core levels, 2 runs (4 atoms): 83 s (17×17×17 k-mesh, spin-polarised) and 2.0 min (2,700 k-points) on 16 vCPUs (AMD EPYC).", "VASP, r²SCAN ΔSCF core-level binding energy from a ground state and a core-hole run, 2 runs (32 atoms): 2.7 min (36 k-points) and 7.0 min (4×4×4 k-mesh, spin-polarised) on 16 vCPUs (AMD EPYC).", "Together these used 3.5 vCPU-hours.", "Its runs, timed or not, include those on its reference."]}}